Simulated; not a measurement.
{"formula": "La2PdO4", "space_group": "Cmce", "property": "band gap", "method": {"name": "HSE06, without phonons or spin–orbit coupling, but for the values that name the coupling", "program": "dft", "known_error": "We have no test on such crystals, and in our tests on nine compounds of Pd, Pt or Ir without moments, none an oxide, fluoride or chloride, HSE06 missed the measured gap by 0.3 eV on average, either way."}, "notes": ["HSE06's band edges were sought on its k-mesh, at points where the ground state's bands lie at or near their edges, and where its own levels pointed to a narrower gap. So a place that symmetry doesn't fix is usually taken from those bands, and is only rough.", "Coordinates of k are in the reciprocal axes of the conventional cell."], "structure": {"cell": {"a": 12.873, "b": 5.731, "c": 5.729}, "sites": [["La", "8d", 0.3472, 0, 0], ["Pd", "4a", 0, 0, 0], ["O", "8e", 0.25, 0.2426, 0.25], ["O", "8f", 0, 0.2038, 0.7038]], "relaxed_in": "r²SCAN", "starting_structure": "a calculated one from the Alexandria database"}, "values": {"band_gap_eV": 1.37, "gap_type": "indirect", "valence_top_at": "near k = (0.01, 0.59, 0.43)", "conduction_bottom_at": "zone-boundary point k = (1, 0, 0)", "least_direct_gap_eV": 1.42, "least_direct_gap_at": "Γ", "band_gap_with_spin_orbit_eV": 1.34}, "ground_state": {"method": "r²SCAN", "program": "dft", "energy_above_hull_meV_per_atom": 24, "band_gap_eV": 0.37, "magnetic_order": "none"}, "notes_on_the_results": {"notes": ["The gap with spin–orbit coupling is HSE06's, less the 0.03 eV that the coupling takes from the gap in r²SCAN on this structure."]}, "run_times": {"this_property": ["HSE06 single point with band energies (14 atoms, 90 k-points, bands at 4 k-points): 39 s on 16 vCPUs (AMD EPYC).", "r²SCAN+SOC single point with band energies (14 atoms, 96 k-points, with a search for the band edges over many further k-points): 13 s on 16 vCPUs (AMD EPYC).", "Together these used 14 vCPU-minutes.", "Of these, the runs added for a study of the band edges with spin–orbit coupling (methods run: r²SCAN+SOC) used 3.5 vCPU-minutes.", "A calculation may also rest on runs that weren't added for it."]}}